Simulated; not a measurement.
{"formula": "CoInAs", "space_group": "Pmn2_1", "property": "plasma frequency and Fermi velocity", "method": {"name": "r²SCAN", "program": "The DFT code and BoltzTraP2 26.3.1", "known_error": "In our tests on 28 metals, its plasma frequencies missed the measured ones by 13% in the median and were mostly too high, most of all in the magnets Fe and FeSn, at 1.7 and 2.6 times the measured."}, "notes": ["BoltzTraP2 interpolated the bands from 305 irreducible k-points. The sums over the Fermi surface are at 300 K, without spin–orbit coupling. The plasma frequency is Drude's, unscreened. All electrons are taken to have one mean free path λ, which isn't calculated. Correlations that make electrons heavier are left out.", "The remaining notes are on the crystal's structure and ground state.", "r²SCAN puts the magnetic metals Cr, Fe and Co too low in energy beside many of their compounds, so one that has been made can seem unstable, most of all where that element is among its competing phases."], "values": {"plasma_frequency_eV": 3.05, "rms_fermi_velocity_1e5_m_per_s": 3.98, "resistivity_times_mean_free_path_1e-16_ohm_m2": 25.7, "lowest_plasma_frequency_eV": 1.68, "highest_plasma_frequency_eV": 4.59, "resistivity_times_mean_free_path_along_best_axis_1e-16_ohm_m2": 13.2, "resistivity_times_mean_free_path_along_worst_axis_1e-16_ohm_m2": 55.0}, "structure": {"cell": {"a": 3.381, "b": 5.503, "c": 6.124}, "sites": [["Co", "2a", 0, 0.1878, 0], ["In", "2a", 0, 0.5357, 0.2812], ["As", "2a", 0, 0.9621, 0.6947]], "relaxed_in": "r²SCAN", "starting_structure": "a calculated one from the Alexandria database"}, "ground_state": {"method": "r²SCAN", "program": "dft", "energy_above_hull_meV_per_atom": 206, "magnetic_order": "none"}, "notes_on_the_results": {"notes": ["The plasma frequency is 4.59 eV along a, 2.00 along c and 1.68 along b, with a root mean square of 3.05. On their own k-mesh, these sums have 0.43 states per eV and atom at the Fermi level.", "The resistivity times λ is 13.2 × 10⁻¹⁶ Ω m² along a, 43.3 along c and 55.0 along b, with a harmonic mean of 25.7."]}, "run_times": {"this_property": ["r²SCAN single point with band energies (6 atoms, 400 k-points, bands at 117 k-points): 37 s on 4 vCPUs (Intel Xeon).", "r²SCAN single point with band energies, 2 runs (6 atoms, 400 k-points): 8 s (bands at 305 k-points) and 10 s (bands at 320 k-points) on 16 vCPUs (AMD EPYC).", "BoltzTraP2, band interpolation and Boltzmann transport, 2 runs (6 atoms, 6 bands): 3 s (117 irreducible k-points) and 4 s (305 irreducible k-points) on 4 vCPUs (AMD EPYC).", "Together these used 7.7 vCPU-minutes."]}}